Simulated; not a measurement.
{"material": "amorphous Ge₅₅Zr₂₈Si₁₇ oxide", "family": "optical oxide films and glasses", "design": {"base": "Ge", "second": "Si", "second_percent": 17, "third": "Zr", "third_percent": 28, "fourth": null, "fourth_percent": 0}, "nominal_atomic_percent": {"Ge": 18.33, "O": 66.67, "Si": 5.67, "Zr": 9.33}, "method": "The learned potential PET-MAD-S 1.6 cooled 6 melts of about 100 atoms (starting temperature 3700 to 4300 K) at 82 to 95 K/ps, with its pressure corrected to DFT's, to 45% of their starting temperature, and then to 300 K in a few ps. r²SCAN+rVV10 then relaxed each glass's atoms and volume at 0 K. Springs kept the hot anions from pairing. So fast a quench leaves more disorder than a real glass has, and the composition may really crystallise or unmix. VASP then calculated the cells in r²SCAN+rVV10 at one k-point, without spin. A cell counts as relaxed if no force is over 0.15 eV/Å. A learned potential proposes how the ions follow a strain or a field, and directions in which it slides are pinned. That can leave one cell's modulus a fifth too high. The moduli are Voigt's averages, an upper bound. Neighbours are counted within 1.32 times the cation's usual distance to its three nearest anions, and their means are over the cations. The mean bond length averages each kind of bond's median. The formation energy is from the elements' crystals and molecules, whose runs had their own cutoff and k-meshes, with no correction. The electrons' responses are plain r²SCAN's. The spectrum is of independent electrons on a finer mesh, with the empty bands raised by HSE06's shift. Tauc's line is fitted where α is 30,000 to 200,000 per cm, and no gap is given where it ends well below the cells' lowest transitions. The index is at 633 nm, from ε∞ in a finite field, with that spectrum's dispersion.", "check_against_measurements": {"summary": "Against measurements on dense films and bulk glasses of oxides and oxynitrides, this method's mean error, and its root-mean-square error in a change, were: density 1% low and 5% (45 cases); Young's modulus 18% low and 21% (29 cases); index 1% high and 3% (34 cases); dielectric constant κ 3% low and 37% (76 cases); Tauc gap 13% low and 23% (31 cases, and 1 with no value). Over amorphous materials of all sorts, they were 1% high and 2% for 50 bond lengths, and 1% high and 13% for 53 coordination numbers. No formation energy or thermal conductivity was compared.", "properties": {"density": {"bar": "met", "least_change_taken_as_resolved": "12%"}, "Young's modulus": {"bar": "missed, with an error in a change of 21% (23% among films), against a bar of 11% and 64% for predicting no change", "least_change_taken_as_resolved": "26%"}, "refractive index": {"bar": "missed, with an error in a change of 4.1% among films, against a bar of 3.5% and 19% for predicting no change", "least_change_taken_as_resolved": "7%"}, "dielectric constant κ": {"bar": "missed, with an error in a change of 37% (45% among films), against a bar of 15% and 90% for predicting no change", "least_change_taken_as_resolved": "57%"}, "Tauc gap": {"bar": "missed, with an error in a change of 23%, against a bar of 9% and 39% for predicting no change", "least_change_taken_as_resolved": "26%"}, "mean bond length": {"bar": "missed, with an error in a change of 2.7% among films, against a bar of 2% and 22% for predicting no change", "least_change_taken_as_resolved": "4%"}, "mean coordination number": {"bar": "missed, with an error in a change of 13% (15% among films), against a bar of 10% and 69% for predicting no change", "least_change_taken_as_resolved": "17%"}}}, "density_g_per_cm3": {"mean": 3.983, "standard_error": 0.1, "cells": 6}, "youngs_modulus_gpa": {"mean": 70.448, "standard_error": 5.199, "cells": 6}, "refractive_index": {"mean": 1.765, "standard_error": 0.026, "cells": 4}, "static_dielectric_constant": {"mean": 9.577, "standard_error": 1.53, "cells": 4}, "tauc_gap_ev": {"mean": 5.29, "standard_error": 0.113, "cells": 4}, "mean_coordination": {"mean": 4.64, "standard_error": 0.051, "cells": 6}, "mean_bond_length_angstrom": {"mean": 1.862, "standard_error": 0.005, "cells": 6}, "formation_energy_ev_per_atom": {"mean": -2.44, "standard_error": 0.005, "cells": 6}, "reuss_lower_bound_on_youngs_modulus_gpa": 63.371, "neighbours": {"Ge": {"O": {"number": 4.2, "median_distance_angstrom": 1.758}}, "O": {"Ge": {"number": 1.155, "median_distance_angstrom": 1.758}, "Si": {"number": 0.342, "median_distance_angstrom": 1.626}, "Zr": {"number": 0.822, "median_distance_angstrom": 2.107}}, "Si": {"O": {"number": 4.029, "median_distance_angstrom": 1.626}}, "Zr": {"O": {"number": 5.875, "median_distance_angstrom": 2.107}}}, "spectrum": {"note": "Near and below the gap it includes the defect states that so fast a quench leaves.", "photon_energy_ev": [4.3, 4.8, 5.3, 5.8, 6.3, 6.8, 7.3, 7.8, 8.3], "epsilon_2": [0.0, 0.004, 0.037, 0.202, 0.649, 1.39, 2.255, 2.808, 2.889]}, "notes_on_the_results": {"remarks": ["HSE06's highest filled and lowest empty levels at Γ, which may be a defect's, lie 5.21, 4.49, 5.04, 5.13 eV apart in the cells. It puts the six levels on each side of the gap 1.24 eV further apart, on average, than r²SCAN does.", "Tauc's line is fitted to the cells' mean r²SCAN spectrum of independent electrons, raised by that much, where α is 30,000 to 200,000 cm⁻¹. α first reaches 10,000 cm⁻¹ at 5.45 eV and 100,000 cm⁻¹ at 6.35 eV.", "The cells' own indices are 1.756, 1.839, 1.734, 1.730, and those cells' mean density is 3.965 g/cm³."]}, "run_times": ["melt and quench on the learned potential PET-MAD-S 1.6 (with VASP's single points, to correct its pressure), 6 runs (99 to 102 atoms): 6,003 to 13,571 s each on 4 vCPUs (AMD EPYC).", "r²SCAN+rVV10 relaxation in VASP, 6 runs (99 to 102 atoms): 756 to 1,842 s each on 16 vCPUs (AMD EPYC, Intel Xeon).", "r²SCAN response to a field in VASP, 4 runs (99 to 102 atoms): 1,855 to 2,905 s each on 16 vCPUs (AMD EPYC, Intel Xeon).", "r²SCAN+rVV10 force constants in VASP, 4 runs (99 to 102 atoms): 1,032 to 1,454 s each on 16 vCPUs (AMD EPYC).", "r²SCAN+rVV10 elastic constants in VASP, 6 runs (99 to 102 atoms): 1,416 to 2,978 s each on 16 vCPUs (AMD EPYC, Intel Xeon).", "HSE06 levels in VASP, 4 runs (99 to 102 atoms): 261 to 354 s each on 16 vCPUs (AMD EPYC, Intel Xeon).", "r²SCAN optical spectrum in VASP, 4 runs (99 to 102 atoms): 711 to 1,590 s each on 16 vCPUs (AMD EPYC, Intel Xeon).", "r²SCAN response to a field in VASP (again, by damped steps, as the Born charges had missed their sum rule), 3 runs (99 to 102 atoms): 1,853 to 3,643 s each on 16 vCPUs (AMD EPYC, Intel Xeon)."]}